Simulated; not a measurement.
{"formula": "Mg2CdZnSe4", "space_group": "I-42m", "property": "spin–orbit splittings at the band edges", "method": {"name": "r²SCAN with spin–orbit coupling", "program": "dft", "known_error": "In our tests on 11 semiconductors with no atom heavier than tellurium, r²SCAN's split-off energies were typically 5% under the measured ones (in Carrier and Wei, arXiv:cond-mat/0403409), while its gaps are usually too narrow, and its spin splittings have had only one test against measurement (Sakano et al., arXiv:1205.3005)."}, "notes": ["The bands, and so the gap, were made self-consistent with spin–orbit coupling, with no atom moved.", "The remaining notes are on the crystal's structure and ground state.", "The gap in r²SCAN+rVV10 is typically 20 to 30% too narrow, by our tests."], "structure": {"cell": {"a": 5.917, "c": 11.71}, "sites": [["Mg", "4d", 0, 0.5, 0.25], ["Cd", "2a", 0, 0, 0], ["Zn", "2b", 0, 0, 0.5], ["Se", "8i", 0.2359, 0.2359, 0.3755]], "relaxed_in": "r²SCAN+rVV10", "starting_structure": "a calculated one from the Alexandria database"}, "values": {"r²SCAN_gap_without_the_coupling_eV": 2.28, "r²SCAN_gap_with_the_coupling_eV": 2.17, "valence_top_at": "Γ", "conduction_bottom_at": "Γ", "valence_split_off_energy_eV": 0.37, "valence_spin_splitting_meV": 0, "valence_spin_splitting_coefficient_α_eV_Å": "under 0.05", "conduction_spin_splitting_meV": 0, "conduction_spin_splitting_coefficient_α_eV_Å": "under 0.05"}, "ground_state": {"method": "r²SCAN+rVV10", "program": "dft", "energy_above_hull_meV_per_atom": 20, "magnetic_order": "none"}, "notes_on_the_results": {"notes": ["Without the coupling, the valence edge at Γ has three levels within 24 meV. With it, the second pair of levels there lies 15 meV lower than the first, and the third 373 meV lower. That fits one threefold level which the crystal field has split, with a split-off energy of 366 meV, though the levels' orbitals weren't examined.", "Without the coupling, the conduction edge isn't a threefold level that lies clear of the other bands, so it gets no split-off energy.", "Spins at the valence edge: the band's two branches lie within 1 meV of each other. Near Γ they have no splitting that is linear in k, or one with a coefficient under 0.05 eV Å.", "Spins at the conduction edge: the band's two branches lie within 1 meV of each other. Near Γ they have no splitting that is linear in k, or one with a coefficient under 0.05 eV Å."]}, "run_times": {"this_property": ["r²SCAN single point, 2 runs (8 atoms): 9 s (75 k-points) and 9 s (200 k-points) on 4 vCPUs.", "r²SCAN single point with band energies, 2 runs (8 atoms, 75 k-points): 6 s (bands at 3 k-points) and 16 s (bands at 49 k-points) on 4 vCPUs (AMD EPYC).", "r²SCAN+SOC single point with band energies (8 atoms, 75 k-points, with a search for the band edges): 1.7 min on 16 vCPUs (AMD EPYC).", "Together these used 30 vCPU-minutes."]}}